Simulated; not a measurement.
{"formula": "RbTlV2O6", "space_group": "C2/c", "property": "orbital make-up of the electronic states", "method": {"name": "r²SCAN, with Löwdin's projections of the states", "program": "our DFT code", "known_error": "In our tests on 61 crystals, our DFT code and VASP agreed within 0.05 eV on a centre and 1 point on a share nine times in ten, but another choice of orbitals often changes a share by 10 to 60% of itself, and typically moves a centre by 0.1 eV, or by 0.3 for an early metal's d and 0.7 for a metal's p."}, "notes": ["Our DFT code projects the states on free atoms' orbitals, made orthogonal by Löwdin's method, and our own script averages over energy, so counts and shares are approximate.", "A shell's centre is the mean energy of the middle 80% of its filled states, over all its element's atoms, and its marks are the means around their 10% and 90% points. Its count includes its share of the bonds, so a formally empty shell has one too.", "What a shell has below the lowest energy that is counted, as in the 2s bands of N, O and F, is left out, so its count can be short.", "Energies are from the valence-band top, and states are counted down to −12 eV, or −17 for Rb 4p and Tl 6s. A shell may have gaps between its marks, so its centre is a mean and needn't be a level. Weight in a distant band can pull a mark far out, and the centre too.", "The shares of the highest filled and the lowest empty state are means over any states that are degenerate with them. Those within 0.3 eV can differ, since a flatter band nearby can outweigh that state.", "The rest of the states lies in shells that aren't named, such as most elements' outer s, or in no orbital, as between the atoms. Most metals' empty p shells aren't projected on, so their neighbours' counts and shares take in part of that weight.", "These states are calculated without spin–orbit coupling, which would split Rb 4p and Tl 6p.", "The remaining notes are on the crystal's structure and ground state.", "In a chromate or an alkali metal's vanadate, the gap in r²SCAN can be too wide, as four were by 15 to 23% in our tests."], "structure": {"cell": {"a": 11.138, "b": 11.608, "c": 5.683, "beta": 95.61}, "sites": [["Rb", "4e", 0, 0.105, 0.25], ["Tl", "4e", 0, 0.6891, 0.25], ["V", "8f", 0.2187, 0.4173, 0.2572], ["O", "8f", 0.1347, 0.1081, 0.7224], ["O", "8f", 0.1437, 0.2979, 0.2014], ["O", "8f", 0.1771, 0.4799, 0.5271]], "relaxed_in": "r²SCAN", "starting_structure": "a calculated one from the Alexandria database"}, "values": {"filled_shells": {"Rb 4p": {"electrons_per_atom": 6.0, "centre_eV": -8.49, "lower_mark_eV": -8.7, "upper_mark_eV": -8.3}, "Tl 6s": {"electrons_per_atom": 1.9, "centre_eV": -2.42, "lower_mark_eV": -4.3, "upper_mark_eV": -0.2}, "Tl 6p": {"electrons_per_atom": 0.4, "centre_eV": -2.62, "lower_mark_eV": -4.4, "upper_mark_eV": -0.7}, "V 3d": {"electrons_per_atom": 3.0, "centre_eV": -3.06, "lower_mark_eV": -4.3, "upper_mark_eV": -1.7}, "O 2p": {"electrons_per_atom": 4.8, "centre_eV": -2.08, "lower_mark_eV": -4.0, "upper_mark_eV": -0.6}}, "shares_within_0.3_eV_of_the_valence_band_top_percent": {"O 2p": 76, "Tl 6s": 17, "V 3d": 2, "Tl 6p": 1, "the rest": 3}, "shares_within_0.3_eV_of_the_conduction_band_bottom_percent": {"V 3d": 73, "O 2p": 22, "Tl 6p": 2, "the rest": 3}, "shares_of_the_highest_filled_state_percent": {"O 2p": 75, "Tl 6s": 20, "V 3d": 2, "Tl 6p": 1, "the rest": 2}, "shares_of_the_lowest_empty_state_percent": {"V 3d": 76, "O 2p": 19, "the rest": 5}}, "ground_state": {"method": "r²SCAN", "program": "our DFT code", "energy_above_hull_meV_per_atom": 20, "magnetic_order": "none"}, "notes_on_the_results": {"notes": ["The highest energy at which Rb 4p holds most of the states is −8.28 eV, and the next band begins 3.90 eV above that."]}, "run_times": {"this_property": ["Our DFT code, r²SCAN single point with density of states (20 atoms, 45 k-points, 490-point k-mesh for the density of states): 1.7 min on 16 vCPUs (Intel Xeon)."]}}